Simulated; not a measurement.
{"formula": "C8H12O2", "space_group": "P2_1/c", "property": "relaxed structure and formation energy", "method": {"name": "r²SCAN+rVV10", "program": "dft", "known_error": "On molecular and organic crystals with hydrogen in our tests, none with a Hubbard U, it put 14 formation energies 0.1 eV per atom below their measured enthalpies, and made volumes 5% too small, on average. Its competing phases and elements may have used any of our builds. Put on one zero, their energies agreed within 0.13 meV per atom in nine of ten, but about one magnetic run in fifty ended in another state."}, "notes": ["A learned potential took the relaxation's first steps, and DFT finished it. No distortion of lower symmetry was looked for, except any that an order of spins or orbitals brings, so the crystal may be unstable against one.", "The hull is built from a list of measured and predicted phases of these elements, in the same method. Most of those were relaxed by a learned potential and then loosely by DFT, which in a few left the potential's cell as it was.", "The formation energy leaves out zero-point energy, which matters with so much hydrogen.", "The cohesive energy is relative to free atoms, and not to free molecules.", "An organic compound can lie far above the hull and still keep, since its bonds change only over high barriers.", "The groups are judged by their atoms' distances, and leave out bonds to metals.", "A label such as C1 counts that element's sites, in the structure's order.", "The formation energy is relative to graphite, H₂ molecules and O₂ molecules.", "In a crystal of molecules, the gap in r²SCAN+rVV10 was typically 35 to 45% narrower than by G₀W₀ in our tests."], "caution": "Some of these results are doubtful; see the notes after them.", "structure": {"cell": {"a": 5.768, "b": 6.407, "c": 9.301, "beta": 110.36}, "sites": [["C", "4e", 0.0012, 0.1817, 0.4253], ["C", "4e", 0.1751, 0.2161, 0.0723], ["C", "4e", 0.2277, 0.5867, 0.0516], ["C", "4e", 0.3295, 0.0969, 0.6616], ["H", "4e", 0.0497, 0.7197, 0.6767], ["H", "4e", 0.0761, 0.1365, 0.1369], ["H", "4e", 0.2928, 0.1016, 0.0439], ["H", "4e", 0.3651, 0.7048, 0.0536], ["H", "4e", 0.3043, 0.0725, 0.7715], ["H", "4e", 0.5261, 0.1161, 0.6822], ["O", "4e", 0.1484, 0.4888, 0.9028]], "relaxed_in": "r²SCAN+rVV10", "before_relaxation": {"source": "a measured one from the Crystallography Open Database", "space_group": "P2_1/c", "cell": {"a": 6.143, "b": 6.521, "c": 9.474, "beta": 111.66}, "sites": [["C", "4e", 0.0101, 0.172, 0.4238], ["C", "4e", 0.1966, 0.2351, 0.066], ["C", "4e", 0.2032, 0.602, 0.0428], ["C", "4e", 0.3305, 0.075, 0.65], ["H", "4e", 0.0346, 0.7314, 0.6629], ["H", "4e", 0.1245, 0.1611, 0.1276], ["H", "4e", 0.3, 0.1417, 0.039], ["H", "4e", 0.3109, 0.7177, 0.0492], ["H", "4e", 0.3189, 0.0604, 0.75], ["H", "4e", 0.4961, 0.0813, 0.6627], ["O", "4e", 0.1199, 0.5099, 0.8938]]}}, "values": {"formation_energy_eV_per_atom": -0.241, "energy_above_hull_meV_per_atom": 167, "cohesive_energy_eV_per_atom": 4.58, "band_gap_eV": 4.64, "gap_is_direct": true, "least_direct_gap_eV": 4.64, "density_g_per_cm3": 1.44, "volume_Å3_per_atom": 7.32, "magnetic_order": "none", "covalent_groups_of_non_metals_per_formula_unit": {"C8H12O2": 1}, "dimensions_of_bonding": 0, "is_polar": false, "nearest_neighbours_Å": {"C–H": 1.09, "C–O": 1.44}, "neighbours": {"C1 and C3": "1 H at 1.09 Å, 1 O at 1.44 Å and 2 C at 1.53 to 1.54 Å", "C2 and C4": "2 H at 1.09 Å (108 to 109° apart) and 2 C at 1.53 to 1.55 Å (C–C–C 103°)", "H1, H2, H3, H4, H5 and H6": "1 C at 1.09 Å", "O": "2 C at 1.44 Å (101° apart)"}, "lowest_mixture_of_other_formulas": [{"formula": "CH4", "space_group": "I-43m", "share_of_atoms": 0.455, "formation_energy_eV_per_atom": -0.258, "structure_is_from": "the Materials Project"}, {"formula": "H2O", "space_group": "R-3", "share_of_atoms": 0.273, "formation_energy_eV_per_atom": -1.067, "structure_is_from": "the Materials Project"}, {"formula": "C", "share_of_atoms": 0.273}], "energy_above_that_mixture_meV_per_atom": 167}, "measured": ["Measured at 223 K: a = 6.143 Å, b = 6.521 Å, c = 9.474 Å and β = 111.66° (Hegemann et al., Acta Crystallographica C, 1997; COD 2006845). The relaxed volume is 8.6% smaller. In the measured cell, the relaxed fractional coordinates put every atom but H within 0.22 Å of its measured place, and every H within 0.38 Å. A measured place of H is often rough, above all where it was found with X-rays, which hardly see H and put it too near the atom that it is bonded to.", "Measured: volume 8.02 Å³/atom (223 K, diffraction)."], "notes_on_the_results": {"notes": ["Its volume ends 9% smaller and its cell's a ends 6% shorter than in the measured structure from which it began. The calculation leaves out thermal and zero-point expansion.", "The strongest bonds, judged by their lengths, form separate C₈H₁₂O₂ groups, and the shortest contact between those is H–H at 2.29 Å. Between atoms other than H it is C–O at 3.34 Å.", "Another structure of this formula, a measured one (COD 2018007) in space group C2/c, made of separate C₄H₆O molecules, lies 54 meV per atom above the crystal.", "No moments survive from a start with parallel spins.", "The band gap is direct, at Γ."]}, "run_times": {"relaxation_and_ground_state": ["The learned potential PET-MAD, first guess at the structure, which DFT may not use (44 atoms): 36 s on 4 vCPUs (AMD EPYC).", "r²SCAN+rVV10 single point (44 atoms, 24 k-points, spin-polarised): 16 s on 16 vCPUs (Intel Xeon).", "r²SCAN+rVV10 relaxation, 3 runs (44 atoms): from 7 s (30 k-points, 2 steps) to 12 s (120 k-points, 2 steps) on 16 vCPUs, summing to 28 s.", "r²SCAN+rVV10 single point with band energies, 2 runs (44 atoms, 30 k-points): 5 s (bands at 5 k-points) and 21 s (bands at 93 k-points) on 16 vCPUs (Intel Xeon).", "Together these used 21 vCPU-minutes."]}}